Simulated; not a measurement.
{"formula": "Na3HF2", "space_group": "Immm", "property": "effective masses", "method": {"name": "r²SCAN without spin–orbit coupling or phonons, as the bare bands' conductivity masses, averaged over each edge's carriers at 300 K", "program": "The DFT code and BoltzTraP2 26.3.1", "known_error": "We have no test on bands as narrow as its holes', whose masses depend strongly on the functional, and whose real carriers often hop as small polarons, while in our tests the electrons' masses of 12 semiconductors were 8% off HSE06's."}, "notes": ["A carrier's mass is the harmonic mean over directions.", "The distance to the next band is the least at one k-point, among the states within 0.1 eV of the edge.", "Values are capped at 50 mₑ. A heavier mass is only rough, and the interpolation's noise can make it far too light.", "Coordinates of k are in the reciprocal axes of the conventional cell.", "The remaining notes are on the crystal's structure and ground state.", "The gap in r²SCAN is typically 20 to 30% too narrow, by our tests."], "values": {"electron_mass_mₑ": 0.73, "electron_masses_by_direction_mₑ": {"along c": 0.72, "along a": 0.73, "along b": 0.74}, "electron_density_of_states_mass_mₑ": 0.72, "effective_density_of_conduction_states_at_300_K_per_cm3": 1.5e+19, "conduction_bottom_at": "zone-boundary point k = (0, 0, 1)", "distance_to_the_next_conduction_band_eV": 2.78, "hole_mass_mₑ": 3.5, "hole_masses_by_direction_mₑ": {"along a": 1.2, "along b": 43, "along c": "over 50"}, "hole_density_of_states_mass_mₑ": 13, "effective_density_of_valence_states_at_300_K_per_cm3": 1.1e+21, "valence_top_at": "zone-boundary point k = (0.5, 0.5, 0.5)", "distance_to_the_next_valence_band_eV": "over 3"}, "structure": {"cell": {"a": 3.29, "b": 4.642, "c": 9.873}, "sites": [["Na", "2a", 0, 0, 0], ["Na", "4i", 0, 0, 0.3292], ["H", "2d", 0.5, 0, 0.5], ["F", "4j", 0.5, 0, 0.1668]], "relaxed_in": "r²SCAN", "starting_structure": "a calculated one from the Alexandria database"}, "ground_state": {"method": "r²SCAN", "program": "dft", "energy_above_hull_meV_per_atom": 6, "magnetic_order": "none"}, "notes_on_the_results": {"notes": ["Holes, whose edge lies at the zone-boundary point k = (0.5, 0.5, 0.5): 1.21 mₑ along a, 43.0 along b and 220 along c, with a harmonic mean of 3.50. Their density-of-states mass, with all bands and valleys, is 12.7 mₑ. At the edge's own wavevector, the next band lies 3.22 eV lower. Among the states within 0.1 eV of the edge, that vertical distance falls to about 3.00 eV."]}, "run_times": {"this_property": ["r²SCAN single point with band energies, 5 runs (6 atoms, 128 k-points): from 7 s (bands at 112 k-points) to 11 s (bands at 292 k-points) on 4 vCPUs (Intel Xeon), summing to 47 s.", "BoltzTraP2, band interpolation and Boltzmann transport (6 atoms, 2 bands, 622 irreducible k-points): 6 s on 4 vCPUs (AMD EPYC).", "Together these used 3.5 vCPU-minutes."]}}